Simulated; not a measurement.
{"material": "amorphous Si₂Tb₂O₇ on monolayer WSe₂", "family": "amorphous insulators on monolayer channels", "design": {"channel": "WSe2", "host": "Si", "guest": "Tb", "share": 0.5, "nitrogen": 0}, "what": "one periodic stack of amorphous Si₂Tb₂O₇ and monolayer WSe₂, with two interfaces", "formula": "Tb22W12H8O81Se24Si22", "method": "A stack is periodic, with one perfect trigonal prismatic sheet of 12 formula units between the two faces of a film of the insulator. The film was melted and quenched alone by the learned potential PET-MAD, with every mass set to 25 u, and four hydrogens on each face, which extra anions balance (two H₂O in an oxide). Restraints kept it within 21 Å, the anions apart, and each hydrogen on an anion near its face. That potential, with D3's dispersion, laid the sheet on the film and set the stack's height. Then r²SCAN+rVV10 relaxed its atoms for up to about eight steps at Γ, and r²SCAN at one other k-point lined up the sheet and the film's middle by the potentials at their atoms. The insulator's edges are medians over 6 cells of the glass alone, which PET-MAD quenched and r²SCAN relaxed. They are from PBE0 with 1/ε∞ of exact exchange, in one snapshot of PET-MAD's zero-point and 300 K vibrations. The sheet is cut from the 2H crystal, as r²SCAN+rVV10 relaxes that. Its edges are the free sheet's in HSE06, each moved as spin–orbit coupling moves r²SCAN's. The code is our DFT code, but for the crystal, the spin–orbit shifts and the glass's ε∞, which are VASP's.", "check_against_measurements": {"summary": "This method failed its check, against 20 barriers for holes by photoemission on MoS₂ and WS₂ of one or more layers. A change of insulator was 1.31 eV off (root mean square), where 0.5 was allowed and predicting no change gives 1.28. The values were 1.0 eV off, and the worst, one each of TiO₂ and ZnO, 2.5 eV. Three changes of channel on silica were 0.95 eV off, against 0.57. Six conduction edges by internal photoemission were from 0.4 eV too low to 1.4 eV too high. These figures are from before hydrogen was tethered to the anions in the melt. The channel's gap, which the barrier for electrons subtracts, is unchecked, as are the density, the permittivity and the bonds.", "properties": {}}, "known_limit": "Where our DFT code holds a lanthanide's 4f shell in the core, it uses pslibrary's PAW files with an added f projector. That projector was set by agreement with VASP, so a repeat in VASP isn't wholly independent.", "caveats": ["The barriers rest on the dipoles of the film's faces, which the potential and the assumed amount of hydrogen set, and the standard errors leave that out. The potential feels no long-range field, and nothing keeps a film unpolarised. So a stack's barriers are for the film's middle, between faces whose own can differ by 2 eV. An insulator that is grown on a sheet may meet it quite differently, and its screening of the sheet's gap isn't included.", "A stack has a gap if r²SCAN gives it over 0.3 eV at its one k-point. The others are averaged in, and the mean is unsound if they are the majority.", "The learned potential treated Tb as Y. DFT has Tb with its 4f shell in the core, so the edges leave out any 4f levels.", "By our own rule, a cell is partly crystallised if its cations' strongest Bragg peak is over half a perfect crystal's. Glassy ones have 0.15 to 0.4 of it, and some lie between.", "The hybrid's gaps of these glasses can miss those of real films by about 2 eV either way. Silica's is 9.9 eV against a measured 8.9 (Afanas'ev and Stesmans, 2000).", "The quick quench leaves defects in some films, such as molecules of water, or silicon with under four anions."], "against_photoemission": "This very pair wasn't compared. In the check's SiO₂ on multilayer WSe₂, the insulator's conduction edge over the channel's valence edge is 0.41 eV below one group's measured value. This design may miss by another amount.", "this_stack": {"electron_barrier_ev": 1.667, "hole_barrier_ev": 3.812, "r2scan_gap_at_one_k_point_ev": 2.27}, "mean_of_all_stacks": {"electron_barrier_ev": 2.011, "hole_barrier_ev": 3.469, "percent_with_a_gap": 100.0}, "partly_crystallised": false, "strongest_bragg_peak_of_the_cations": 0.215, "closest_pair_across_without_hydrogen": {"atoms": "Se–O", "angstrom": 2.97}, "hydrogens_on_no_anion": 0, "quench_ps": 13.8, "structure_from_learned_potential": {"lattice_angstrom": [[11.424, 0.0, 0.0], [-5.712, 9.894, 0.0], [0.0, 0.0, 25.359]], "sites_fractional": [["W", 0.1569, 0.6628, 0.0685], ["Se", 0.8232, 0.3271, 0.003], ["Se", 0.8233, 0.3294, 0.1339], ["W", 0.3226, 0.9945, 0.0686], ["Se", 0.9909, 0.6626, 0.0025], ["Se", 0.9889, 0.6615, 0.1338], ["W", 0.1574, 0.1619, 0.0688], ["Se", 0.824, 0.8304, 0.0028], ["Se", 0.8228, 0.8268, 0.1339], ["W", 0.3226, 0.4951, 0.0683], ["Se", 0.9906, 0.1624, 0.0043], ["Se", 0.9905, 0.1625, 0.1347], ["W", 0.4882, 0.8282, 0.0692], ["Se", 0.156, 0.4956, 0.003], ["Se", 0.1567, 0.4959, 0.1342], ["W", 0.4891, 0.3284, 0.0676], ["Se", 0.1572, 0.9955, 0.0026], ["Se", 0.1563, 0.995, 0.1344], ["W", 0.6565, 0.6623, 0.0674], ["Se", 0.3225, 0.3285, 0.0025], ["Se", 0.324, 0.3291, 0.1337], ["W", 0.8235, 0.9951, 0.0696], ["Se", 0.4889, 0.663, 0.0025], ["Se", 0.4902, 0.6614, 0.1335], ["W", 0.6565, 0.1619, 0.0692], ["Se", 0.3238, 0.8285, 0.0027], ["Se", 0.3223, 0.8287, 0.1348], ["W", 0.8241, 0.4955, 0.0678], ["Se", 0.4904, 0.1607, 0.0029], ["Se", 0.4895, 0.1629, 0.1339], ["W", 0.9907, 0.8291, 0.0683], ["Se", 0.6569, 0.4952, 0.002], ["Se", 0.6569, 0.4952, 0.1319], ["W", 0.9902, 0.3292, 0.069], ["Se", 0.6552, 0.9939, 0.005], ["Se", 0.6563, 0.9952, 0.1349], ["Tb", 0.2845, 0.7094, 0.5651], ["Tb", 0.8859, 0.1936, 0.6542], ["O", 0.7586, 0.5307, 0.4659], ["Si", 0.9072, 0.95, 0.5951], ["O", 0.2193, 0.7876, 0.7517], ["O", 0.4631, 0.6717, 0.4164], ["O", 0.9316, 0.289, 0.572], ["Tb", 0.7165, 0.9089, 0.7598], ["O", 0.8837, 0.4186, 0.6474], ["Si", 0.3482, 0.3613, 0.475], ["O", 0.0815, 0.5415, 0.5701], ["Si", 0.2458, 0.912, 0.7131], ["Tb", 0.5839, 0.1216, 0.7588], ["Si", 0.8886, 0.5685, 0.5016], ["O", 0.4117, 0.2765, 0.7017], ["Si", 0.271, 0.9483, 0.6075], ["O", 0.015, 0.5874, 0.4687], ["O", 0.5055, 0.4378, 0.7859], ["O", 0.6537, 0.7843, 0.6789], ["O", 0.2614, 0.3721, 0.6408], ["O", 0.4411, 0.8728, 0.4554], ["O", 0.1519, 0.4955, 0.3606], ["O", 0.9109, 0.3553, 0.4328], ["Si", 0.5346, 0.9941, 0.4143], ["Si", 0.1582, 0.3987, 0.3154], ["O", 0.8699, 0.846, 0.7296], ["O", 0.8359, 0.3731, 0.3246], ["O", 0.5484, 0.3179, 0.5791], ["O", 0.3369, 0.5363, 0.8086], ["O", 0.8052, 0.8099, 0.2813], ["O", 0.3597, 0.9204, 0.2958], ["Si", 0.8657, 0.1145, 0.8419], ["O", 0.8553, 0.8014, 0.6236], ["O", 0.509, 0.8822, 0.7588], ["O", 0.5648, 0.3318, 0.4055], ["Tb", 0.9099, 0.954, 0.4548], ["O", 0.2603, 0.6189, 0.4836], ["O", 0.5536, 0.9251, 0.3628], ["Tb", 0.6438, 0.6157, 0.4167], ["Si", 0.8395, 0.1953, 0.4236], ["O", 0.7834, 0.4882, 0.2299], ["O", 0.5368, 0.2167, 0.3117], ["O", 0.3979, 0.9208, 0.6013], ["O", 0.6749, 0.1179, 0.4386], ["Si", 0.4699, 0.5578, 0.7763], ["Tb", 0.4085, 0.7567, 0.8283], ["O", 0.5087, 0.5209, 0.6165], ["Si", 0.4007, 0.2813, 0.7671], ["O", 0.0968, 0.0787, 0.4083], ["Tb", 0.345, 0.2875, 0.5785], ["O", 0.406, 0.0033, 0.7028], ["O", 0.8274, 0.4378, 0.5432], ["O", 0.5331, 0.5216, 0.3391], ["O", 0.3709, 0.6538, 0.6333], ["O", 0.5136, 0.882, 0.8895], ["O", 0.1662, 0.9891, 0.7327], ["Tb", 0.6452, 0.7161, 0.5561], ["O", 0.805, 0.8411, 0.3794], ["O", 0.1891, 0.8676, 0.5524], ["O", 0.7695, 0.1234, 0.2697], ["O", 0.9775, 0.6883, 0.7908], ["O", 0.8194, 0.6247, 0.3524], ["O", 0.7478, 0.1031, 0.8022], ["O", 0.0198, 0.3369, 0.2811], ["O", 0.5306, 0.5138, 0.2426], ["O", 0.6945, 0.0567, 0.6901], ["Tb", 0.3487, 0.7142, 0.349], ["Tb", 0.1724, 0.175, 0.6906], ["O", 0.8933, 0.993, 0.8196], ["O", 0.1608, 0.2626, 0.3306], ["O", 0.244, 0.3662, 0.5177], ["Si", 0.8629, 0.2516, 0.3057], ["O", 0.734, 0.7643, 0.4819], ["Tb", 0.131, 0.3724, 0.7844], ["Tb", 0.7153, 0.9286, 0.3096], ["Si", 0.1115, 0.6696, 0.7928], ["O", 0.9282, 0.6961, 0.5409], ["Tb", 0.9881, 0.5489, 0.3817], ["O", 0.3154, 0.1637, 0.3614], ["Si", 0.3887, 0.5252, 0.6516], ["O", 0.0334, 0.8614, 0.3334], ["O", 0.5871, 0.7053, 0.7944], ["O", 0.8548, 0.1618, 0.3616], ["O", 0.7527, 0.5988, 0.6881], ["Tb", 0.5026, 0.8756, 0.6712], ["Tb", 0.1862, 0.9284, 0.3899], ["O", 0.2133, 0.9993, 0.8439], ["O", 0.185, 0.7409, 0.3754], ["O", 0.2863, 0.3469, 0.4168], ["O", 0.0006, 0.2572, 0.8445], ["Si", 0.2084, 0.2116, 0.3804], ["Tb", 0.0132, 0.8999, 0.7948], ["Tb", 0.8746, 0.5112, 0.7256], ["O", 0.5191, 0.7292, 0.2926], ["Tb", 0.0746, 0.4084, 0.4956], ["O", 0.4389, 0.0615, 0.4018], ["Si", 0.4766, 0.5708, 0.2911], ["O", 0.2708, 0.0882, 0.6139], ["O", 0.9168, 0.1478, 0.4635], ["Tb", 0.6002, 0.3904, 0.659], ["Tb", 0.677, 0.4383, 0.3009], ["Tb", 0.5949, 0.3327, 0.4937], ["O", 0.1941, 0.6873, 0.8449], ["O", 0.4823, 0.7388, 0.5275], ["O", 0.3643, 0.2326, 0.4939], ["O", 0.0592, 0.8662, 0.4628], ["O", 0.0557, 0.5219, 0.7637], ["O", 0.4334, 0.1747, 0.7958], ["O", 0.5037, 0.4843, 0.4844], ["O", 0.0321, 0.248, 0.7151], ["Si", 0.7779, 0.7524, 0.6812], ["Si", 0.475, 0.204, 0.3687], ["Si", 0.8722, 0.7848, 0.3324], ["O", 0.991, 0.0754, 0.634], ["O", 0.7721, 0.9381, 0.5719], ["O", 0.1791, 0.8445, 0.6552], ["Si", 0.4183, 0.7193, 0.4684], ["O", 0.6914, 0.3278, 0.7253], ["Si", 0.0501, 0.8448, 0.525], ["O", 0.7965, 0.0715, 0.9006], ["O", 0.3076, 0.5038, 0.2888], ["O", 0.2455, 0.2538, 0.7731], ["O", 0.0058, 0.9541, 0.5458], ["Si", 0.9303, 0.4261, 0.5869], ["O", 0.4222, 0.5446, 0.7142], ["H", 0.4366, 0.0131, 0.2941], ["H", 0.552, 0.5582, 0.2087], ["H", 0.8608, 0.4764, 0.228], ["H", 0.2973, 0.9156, 0.2691], ["H", 0.6049, 0.9461, 0.8999], ["H", 0.302, 0.0697, 0.8262], ["H", 0.2365, 0.98, 0.878], ["H", 0.8625, 0.1068, 0.9286]]}, "structure_after_r2scan": {"lattice_angstrom": [[11.424, 0.0, 0.0], [-5.712, 9.894, 0.0], [0.0, 0.0, 25.359]], "sites_fractional": [["W", 0.1471, 0.6578, 0.0673], ["Se", 0.8129, 0.3225, 0.0017], ["Se", 0.8137, 0.325, 0.1338], ["W", 0.3133, 0.9901, 0.0677], ["Se", 0.9803, 0.6576, 0.0012], ["Se", 0.9799, 0.6572, 0.1329], ["W", 0.1478, 0.1572, 0.0679], ["Se", 0.8135, 0.8252, 0.0014], ["Se", 0.8125, 0.8222, 0.1337], ["W", 0.3122, 0.4894, 0.0672], ["Se", 0.9809, 0.1578, 0.0036], ["Se", 0.9804, 0.1575, 0.1339], ["W", 0.4788, 0.8242, 0.0681], ["Se", 0.1458, 0.4903, 0.0015], ["Se", 0.147, 0.4913, 0.1335], ["W", 0.4794, 0.324, 0.0668], ["Se", 0.147, 0.9904, 0.0017], ["Se", 0.1462, 0.9897, 0.1335], ["W", 0.6471, 0.6574, 0.0667], ["Se", 0.3126, 0.3234, 0.0011], ["Se", 0.3136, 0.3239, 0.1334], ["W", 0.8123, 0.9896, 0.0684], ["Se", 0.479, 0.6579, 0.0015], ["Se", 0.4797, 0.6566, 0.1326], ["W", 0.6469, 0.1575, 0.0684], ["Se", 0.3137, 0.8242, 0.0014], ["Se", 0.3122, 0.8237, 0.1339], ["W", 0.8136, 0.4903, 0.067], ["Se", 0.4805, 0.1566, 0.0018], ["Se", 0.4795, 0.1581, 0.1336], ["W", 0.9794, 0.8237, 0.0674], ["Se", 0.6468, 0.4904, 0.0008], ["Se", 0.6471, 0.4903, 0.1319], ["W", 0.9797, 0.3247, 0.0681], ["Se", 0.6447, 0.9899, 0.0033], ["Se", 0.6459, 0.9902, 0.1345], ["Tb", 0.2873, 0.7082, 0.5664], ["Tb", 0.8952, 0.1981, 0.6547], ["O", 0.7646, 0.5299, 0.4647], ["Si", 0.9139, 0.952, 0.5941], ["O", 0.2318, 0.7896, 0.7553], ["O", 0.4684, 0.6735, 0.418], ["O", 0.9342, 0.2892, 0.5703], ["Tb", 0.7271, 0.9109, 0.7588], ["O", 0.8871, 0.4163, 0.6472], ["Si", 0.354, 0.3652, 0.4761], ["O", 0.0839, 0.5412, 0.5705], ["Si", 0.2552, 0.9107, 0.7148], ["Tb", 0.591, 0.1196, 0.7616], ["Si", 0.8924, 0.5696, 0.5022], ["O", 0.4184, 0.2758, 0.702], ["Si", 0.2737, 0.9468, 0.6086], ["O", 0.0206, 0.5879, 0.4705], ["O", 0.5145, 0.4391, 0.7858], ["O", 0.6652, 0.7857, 0.6771], ["O", 0.2661, 0.3713, 0.6426], ["O", 0.4326, 0.8692, 0.4535], ["O", 0.1402, 0.4833, 0.37], ["O", 0.8908, 0.3532, 0.4361], ["Si", 0.532, 0.9927, 0.414], ["Si", 0.151, 0.3971, 0.3213], ["O", 0.8806, 0.8461, 0.7294], ["O", 0.8296, 0.3756, 0.3249], ["O", 0.5502, 0.3109, 0.5786], ["O", 0.3464, 0.5371, 0.8087], ["O", 0.7974, 0.8055, 0.2809], ["O", 0.3412, 0.9435, 0.3018], ["Si", 0.8743, 0.1139, 0.8427], ["O", 0.8704, 0.8067, 0.6235], ["O", 0.5175, 0.8814, 0.7557], ["O", 0.5679, 0.3408, 0.4046], ["Tb", 0.9129, 0.9574, 0.4542], ["O", 0.2645, 0.6187, 0.4844], ["O", 0.5478, 0.923, 0.3622], ["Tb", 0.6457, 0.6137, 0.4164], ["Si", 0.8355, 0.1965, 0.4249], ["O", 0.7948, 0.5081, 0.2306], ["O", 0.539, 0.2223, 0.311], ["O", 0.4027, 0.9238, 0.6007], ["O", 0.6728, 0.1061, 0.4413], ["Si", 0.4795, 0.5597, 0.7765], ["Tb", 0.4107, 0.7594, 0.8253], ["O", 0.5125, 0.5156, 0.6163], ["Si", 0.409, 0.2822, 0.7675], ["O", 0.1045, 0.0829, 0.4105], ["Tb", 0.3477, 0.2854, 0.579], ["O", 0.4143, 0.0037, 0.7033], ["O", 0.8291, 0.4413, 0.5449], ["O", 0.5346, 0.529, 0.3376], ["O", 0.3783, 0.652, 0.6327], ["O", 0.5193, 0.914, 0.8777], ["O", 0.1746, 0.9868, 0.7341], ["Tb", 0.6475, 0.7117, 0.5555], ["O", 0.8037, 0.8457, 0.3788], ["O", 0.1896, 0.8662, 0.5537], ["O", 0.7671, 0.1272, 0.27], ["O", 0.984, 0.6864, 0.7909], ["O", 0.8184, 0.6287, 0.3531], ["O", 0.7614, 0.106, 0.8011], ["O", 0.0172, 0.3414, 0.2848], ["O", 0.5114, 0.5086, 0.2415], ["O", 0.7044, 0.0588, 0.6898], ["Tb", 0.3435, 0.7062, 0.3528], ["Tb", 0.1777, 0.1718, 0.6916], ["O", 0.9022, 0.9929, 0.8202], ["O", 0.1589, 0.2622, 0.3327], ["O", 0.2475, 0.367, 0.5182], ["Si", 0.8578, 0.2547, 0.3066], ["O", 0.74, 0.7631, 0.4812], ["Tb", 0.1388, 0.3723, 0.7861], ["Tb", 0.7094, 0.9287, 0.3077], ["Si", 0.1165, 0.6659, 0.7936], ["O", 0.9297, 0.6993, 0.5397], ["Tb", 0.9763, 0.5483, 0.3834], ["O", 0.3198, 0.1695, 0.361], ["Si", 0.3953, 0.5238, 0.6521], ["O", 0.0306, 0.8673, 0.3325], ["O", 0.5965, 0.7075, 0.7942], ["O", 0.8496, 0.1663, 0.3626], ["O", 0.7612, 0.5996, 0.6864], ["Tb", 0.5142, 0.8791, 0.6691], ["Tb", 0.1901, 0.9306, 0.3862], ["O", 0.2239, 0.9957, 0.8457], ["O", 0.1765, 0.7354, 0.3726], ["O", 0.2942, 0.3527, 0.4174], ["O", 0.0094, 0.2563, 0.8472], ["Si", 0.2135, 0.2158, 0.3818], ["Tb", 0.0216, 0.8988, 0.7968], ["Tb", 0.8802, 0.5108, 0.7256], ["O", 0.5111, 0.7313, 0.2913], ["Tb", 0.0746, 0.4072, 0.4929], ["O", 0.4462, 0.0705, 0.4025], ["Si", 0.4701, 0.5734, 0.291], ["O", 0.2699, 0.0846, 0.6161], ["O", 0.9264, 0.1584, 0.4617], ["Tb", 0.6067, 0.3876, 0.6586], ["Tb", 0.6761, 0.4456, 0.2984], ["Tb", 0.6003, 0.3293, 0.4932], ["O", 0.1944, 0.6771, 0.8463], ["O", 0.4895, 0.7461, 0.5274], ["O", 0.37, 0.2354, 0.4934], ["O", 0.0645, 0.8665, 0.4614], ["O", 0.0639, 0.5218, 0.7622], ["O", 0.4416, 0.1762, 0.7965], ["O", 0.5095, 0.4873, 0.4869], ["O", 0.037, 0.2429, 0.7174], ["Si", 0.7896, 0.7545, 0.6803], ["Si", 0.4793, 0.2109, 0.3684], ["Si", 0.8694, 0.7878, 0.332], ["O", 0.9975, 0.0791, 0.6323], ["O", 0.7765, 0.9347, 0.5709], ["O", 0.1878, 0.8407, 0.657], ["Si", 0.4212, 0.7211, 0.4692], ["O", 0.6969, 0.3257, 0.7263], ["Si", 0.0544, 0.8468, 0.5238], ["O", 0.7973, 0.0662, 0.8997], ["O", 0.3006, 0.5103, 0.2962], ["O", 0.2536, 0.2536, 0.7739], ["O", 0.0125, 0.9585, 0.5441], ["Si", 0.9332, 0.4255, 0.5865], ["O", 0.4335, 0.547, 0.7142], ["H", 0.4224, 0.0327, 0.2959], ["H", 0.5192, 0.5431, 0.2062], ["H", 0.8692, 0.4927, 0.2254], ["H", 0.283, 0.9293, 0.2719], ["H", 0.6054, 0.9704, 0.8945], ["H", 0.3114, 0.0681, 0.8287], ["H", 0.2466, 0.9751, 0.8798], ["H", 0.858, 0.094, 0.9296]]}, "definitions": "The barrier for holes is the channel's valence edge less the insulator's, and that for electrons is the insulator's conduction edge less the channel's. By our own rule, the glass's valence edge passes over one filled level for every 20 anions, which in oxides usually puts it 0.2 to 0.7 eV under the highest, and with nitrogen can put it further. Its conduction edge passes over up to as many empty levels that are spread over fewer than ten atoms.", "run_times": ["r²SCAN and HSE06 on the channel in our DFT code, 2 runs (3 to 12 atoms): 24 to 45 s each on 16 vCPUs (AMD EPYC, Intel Xeon).", "melt, quench and vibrations of the glass with PET-MAD, 6 runs (110 atoms): 1,655 to 3,302 s each on 4 vCPUs (AMD EPYC).", "r²SCAN relaxation of the glass in our DFT code, 6 runs (110 atoms): 213 to 869 s each on 16 vCPUs (AMD EPYC, Intel Xeon).", "levels of the glass in our DFT code, once with HSE06 and twice with dielectric-dependent PBE0, 6 runs (110 atoms): 219 to 631 s each on 16 vCPUs (AMD EPYC, Intel Xeon).", "melt and quench of the film with PET-MAD, 16 runs (133 atoms): 853 to 1,870 s each on 4 vCPUs (AMD EPYC, Intel Xeon).", "relaxation of the sheet on the film with PET-MAD and D3, 16 runs (169 atoms): 360 to 782 s each on 4 vCPUs (AMD EPYC).", "r²SCAN+rVV10 relaxation of the stack in our DFT code, 16 runs (169 atoms): 88 to 264 s each on 16 vCPUs (AMD EPYC, Intel Xeon)."]}